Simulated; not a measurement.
{"formula": "KLi2Sb3S6", "space_group": "C2/m", "property": "spin–orbit splittings at the band edges", "method": {"name": "r²SCAN with spin–orbit coupling", "program": "dft", "known_error": "In our tests on 11 semiconductors with no atom heavier than tellurium, r²SCAN's split-off energies were typically 5% under the measured ones (in Carrier and Wei, arXiv:cond-mat/0403409), while its gaps are usually too narrow, and its spin splittings have had only one test against measurement (Sakano et al., arXiv:1205.3005)."}, "notes": ["The bands, and so the gap, were made self-consistent with spin–orbit coupling, with no atom moved.", "The crystal has an inversion, which with time reversal keeps every level twofold, so no band's spins are split.", "Coordinates of k are in the reciprocal axes of the conventional cell."], "caution": "The crystal's structure or ground state is in some doubt; see the notes after the results.", "values": {"r²SCAN_gap_without_the_coupling_eV": 0.77, "r²SCAN_gap_with_the_coupling_eV": 0.73, "valence_top_at": "near k = (0.06, 0.22, 0)", "conduction_bottom_at": "zone-boundary point k = (1, 0, −0.5)", "valence_spin_splitting_meV": 0, "valence_spin_splitting_coefficient_α_eV_Å": 0, "conduction_spin_splitting_meV": 0, "conduction_spin_splitting_coefficient_α_eV_Å": 0}, "structure": {"cell": {"a": 17.153, "b": 3.937, "c": 8.444, "beta": 100.51}, "sites": [["K", "2a", 0, 0, 0], ["Li", "4i", 0.3331, 0, 0.7078], ["Sb", "2c", 0, 0, 0.5], ["Sb", "4i", 0.3309, 0, 0.1697], ["S", "4i", 0.1675, 0, 0.6236], ["S", "4i", 0.186, 0, 0.1159], ["S", "4i", 0.4752, 0, 0.7081]], "relaxed_in": "r²SCAN", "starting_structure": "a calculated one from the Alexandria database"}, "ground_state": {"method": "r²SCAN", "program": "dft", "energy_above_hull_meV_per_atom": 70, "magnetic_order": "none"}, "notes_on_the_results": {"notes": ["Without the coupling, neither edge is a threefold level that lies clear of the other bands, so no split-off energy is given.", "The remaining notes are on the crystal's structure and ground state.", "Without spin–orbit coupling, a narrow gap in r²SCAN of a compound of Sb, Te, Hg or Tl can be too wide as well as too narrow."]}, "run_times": {"this_property": ["r²SCAN+SOC single point with band energies (12 atoms, 60 k-points, with a search for the band edges over many further k-points): 16 s on 16 vCPUs (Intel Xeon)."]}}